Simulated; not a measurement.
{"formula": "Y2Ni5Ga4", "space_group": "Fmmm", "property": "electric field gradients and quadrupole couplings", "method": {"name": "r²SCAN", "program": "our DFT code", "known_error": "In our tests on 74 crystals, none a known magnet or with a U, 83 quadrupole couplings lay typically 10% from the measured ones, but small ones can be far off, and in four salts with nearly degenerate d orbitals Fe's Mössbauer splittings were mostly 1.6 to 3 times too large."}, "notes": ["The gradients are for atoms at rest. Vzz is the tensor's principal value of largest size. A coupling is the size of eQVzz/h, for the isotope's tabulated quadrupole moment Q (Stone, IAEA, INDC(NDS)-0833, 2021). A site's number counts its element's sites in the structure's order.", "The gradients are those of the magnetic state, whose order, uneven filling of the orbitals or slight distortion can give a site a gradient or an asymmetry that the structure's symmetry forbids. Where it makes a site's atoms differ, the largest is given. An NQR line leaves out the hyperfine field of that order, which would split it."], "caution": "Some of these results are doubtful; see the notes after them.", "structure": {"cell": {"a": 5.277, "b": 9.087, "c": 14.402}, "sites": [["Y", "8i", 0, 0, 0.3689], ["Ni", "4a", 0, 0, 0], ["Ni", "8e", 0.25, 0.25, 0], ["Ni", "8f", 0.25, 0.25, 0.25], ["Ga", "16m", 0, 0.1591, 0.1288]], "relaxed_in": "r²SCAN", "starting_structure": "a calculated one from the Alexandria database"}, "values": {"sites": {"Y": {"Vzz_1e21_V_per_m2": -4.3, "asymmetry": 0.87}, "Ni1": {"Vzz_1e21_V_per_m2": 0.39, "asymmetry": 0.91, "isotope": "61Ni", "quadrupole_coupling_size_MHz": 1.51, "highest_NQR_line_MHz": 0.851}, "Ni2": {"Vzz_1e21_V_per_m2": 1.22, "asymmetry": 0.09, "isotope": "61Ni", "quadrupole_coupling_size_MHz": 4.77, "highest_NQR_line_MHz": 2.39}, "Ni3": {"Vzz_1e21_V_per_m2": -0.12, "asymmetry": 0.65, "isotope": "61Ni", "quadrupole_coupling_size_MHz": 0.474, "highest_NQR_line_MHz": 0.253}, "Ga": {"Vzz_1e21_V_per_m2": -8.96, "asymmetry": 0.44, "Vzz_axis": "at 35° to its shortest bond (to Ni)", "isotope": "69Ga", "quadrupole_coupling_size_MHz": 37.0, "highest_NQR_line_MHz": 19.1}}}, "ground_state": {"method": "r²SCAN", "program": "our DFT code", "energy_above_hull_meV_per_atom": 74, "magnetic_order": "ferromagnetic", "kind_of_order_is_decided_in_this_method": false}, "notes_on_the_results": {"notes": ["By Löwdin's projections, Ga's p orbital along the axis of Vzz holds 0.96 electrons, and the two across it 0.82 each on average. These counts move charge from anions to cations, so they compare only between sites with like neighbours, and to about 0.03 electron. In our tests an imbalance of under 0.2 electron followed the gradient poorly.", "The gradient at Ni1, Ni2 and Ni3 is less sure than the known error says. In our repeats of gradients over 0.3 × 10²¹ V/m² that passed our other checks, our DFT code's and VASP's sizes differed by over a quarter at 17 of 48 sites of Ni and 12 of 44 of Ir, against 4% of all others.", "At Y, Ni1, Ni2 and Ni3, a coarser mesh of k-points may change the gradient by up to a quarter, or by 0.04 × 10²¹ V/m² where it is small.", "Where the asymmetry is near 1, Vzz's sign and axis say little.", "The remaining notes are on the crystal's structure and ground state.", "The magnetic order is undecided, since the lowest states are too close to rank with confidence. DFT often gives a metal weak moments that the real one lacks, so this one's may not be real."]}, "run_times": {"this_property": ["Our DFT code, r²SCAN single point with electric field gradients, 2 runs (11 atoms, spin-polarised): 49 s (600 k-points) and 90 s (1,080 k-points) on 16 vCPUs (AMD EPYC).", "Our DFT code, r²SCAN single point (11 atoms, 600 k-points, spin-polarised): 68 s on 16 vCPUs (AMD EPYC).", "Together these used 55 vCPU-minutes."]}}